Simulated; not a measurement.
{"formula": "CsNaGa2H8", "space_group": "R-3", "property": "lattice thermal conductivity", "of": {"temperature_K": 300}, "method": {"name": "the phonons' Boltzmann equation with three-phonon, four-phonon and isotope scattering, and wave-like tunnelling between branches, on forces from r²SCAN", "program": "The DFT code, phono3py 4.13 and FourPhonon 1.3, with our own scripts for the force constants", "known_error": "In our tests near 300 K, some in PBEsol, crystals that were too anharmonic for this method or had imaginary modes came out at 0.3 to 4 times the measured value."}, "notes": ["The crystal is taken as perfectly ordered, and any mixing of its elements on one kind of site, as in a solid solution, would usually lower the conductivity, and greatly if their masses differ widely.", "Wavevectors q are in the reciprocal axes of the conventional cell.", "The remaining notes are on the crystal's structure and ground state.", "The gap in r²SCAN is typically 20 to 30% too narrow, by our tests."], "caution": "Some of these results are doubtful; see the notes after them.", "values": {"conductivity_W_per_m_K": null}, "structure": {"cell": {"a": 5.307, "c": 24.59}, "sites": [["Cs", "3a", 0, 0, 0], ["Na", "3b", 0, 0, 0.5], ["Ga", "6c", 0, 0, 0.2417], ["H", "6c", 0, 0, 0.3066], ["H", "18f", 0.0114, 0.2898, 0.2224]], "relaxed_in": "r²SCAN", "starting_structure": "a calculated one, made by putting other elements into a structure from the Materials Project or the Crystallography Open Database and relaxing it with the learned potential PET-OMat"}, "ground_state": {"method": "r²SCAN", "program": "dft", "energy_above_hull_meV_per_atom": 5, "magnetic_order": "none"}, "notes_on_the_results": {"notes": ["The conductivity isn't settled, since the calculation gives its phonons a mean width of 29.8% of their frequencies, counting none as over 100%, which is too wide for the method, whose limit is 8%. That width may be the method's error, since the crystal has stiff bonds, with phonons up to 1876 cm⁻¹, and where such bonds swing, as in a molecular ion, this method can overstate four-phonon scattering. Without four-phonon scattering, whose calculated rates are unsure once they are so high, the mean width would be 3.5%. The fitted force constants give no imaginary phonon.", "The solution itself came to 1.20 W/(m K), as a mean over directions. That and the figures below may be far off, and count as no values. In our tests, crystals that were too anharmonic mostly came out at 0.4 to 0.9 times their measured conductivities, but CuI at 4 times. The force constants were fitted to the forces in 118 randomly displaced supercells, with Born charges found by perturbation theory with r²SCAN.", "By direction, the solution came to 1.25 W/(m K) in the plane of a and b, and 1.10 along c.", "The heat capacity is 1.41 MJ/(m³ K). In displacements as large as classical thermal motion's, the cubic forces are 24% of the harmonic ones. The strongest bonds set that figure, which says little of a loosely held atom. Over all the modes, most of which carry little heat, the phonons' widths are on average 29.8% of their frequencies, and would be 3.5% without four-phonon scattering. Four-phonon collisions make 31% of the scattering of those that carry the heat.", "Half of the heat is carried by phonons below 25 cm⁻¹, and nine tenths below 61, in a spectrum that reaches 1876 and whose widest gap runs from 852 to 1769. Half is carried by free paths of over 12 nm, in modes that hold 1.2% of the heat capacity. Half is carried by phonons that are faster than 1.4 km/s, and half by those that live longer than 7.0 ps. These medians follow whichever modes still carry the heat, so more scattering can raise them.", "By frequency, 31% of the heat is carried below 20 cm⁻¹, and from there, in steps of 10 cm⁻¹, the shares are 33, 16, 4, 5, 5 and 2%, with 3% above 80. By branch, counted from the lowest at each wavevector, the first 6 carry 36, 26, 22, 4, 4 and 3%, and the other 30 together 5%.", "These are the 8 modes with the largest shares of the heat on this mesh of 729 wavevectors, each with its number of equivalent wavevectors, its frequency, speed and lifetime, and their joint share: branch 3 at q = (1/9, 0, 0), ×6, 23 cm⁻¹, 2.9 km/s, 7.7 ps, 4.0%; branch 3 at q = (0, 1/9, 1/3), ×6, 23 cm⁻¹, 2.4 km/s, 12 ps, 3.5%; branch 1 at q = (1/9, 0, 1/3), ×6, 11 cm⁻¹, 1.3 km/s, 38 ps, 3.3%; branch 2 at q = (1/9, 0, 0), ×6, 14 cm⁻¹, 2.1 km/s, 12 ps, 3.2%; branch 3 at q = (0, 0, 1/3), ×2, 11 cm⁻¹, 2.4 km/s, 54 ps, 3.2%; branch 1 at q = (1/9, 0, 0), ×6, 13 cm⁻¹, 1.9 km/s, 13 ps, 3.1%; branch 1 at q = (0, 1/9, 1/3), ×6, 15 cm⁻¹, 2.1 km/s, 12 ps, 2.8%; branch 2 at q = (1/9, 0, 1/3), ×6, 12 cm⁻¹, 1.2 km/s, 31 ps, 2.4%. The modes nearest Γ also stand for the longer waves that the mesh misses, so their shares, and those of the lowest frequencies, depend on the mesh. The four-phonon rates are sampled at random, so the lifetime and share of a mode that is scattered mostly that way can be far off.", "It would be 35% higher without four-phonon scattering, the same with one isotope of each element, and the same by relaxation times. Tunnelling between modes gives 53% of it, or 0.64 W/(m K), which is left out of the shares of the heat above. Our own correction for the longest sound waves, which phono3py's mesh samples poorly, gives 6% of the conductivity. In grains of 100 nm, whose walls scatter every phonon, it is 1.12 W/(m K), or 93% as much. That includes 0.64 W/(m K) of tunnelling, which was calculated again with the walls' scattering added to the modes' widths. Of the heat in those grains, tunnelling aside, half is carried below 27 cm⁻¹ and nine tenths below 63, and the lowest three branches carry 82%. With tunnelling, the conductivity within such a grain is 1.17 W/(m K) along a, 1.17 along b and 1.01 along c. Tunnelling isn't calculated again for the mean values without four-phonon scattering and with one isotope of each element, but is held at 0.64 W/(m K).", "By the fitted force constants, the lowest optical mode at Γ is 62 cm⁻¹, moving the atoms mostly perpendicular to c, with 54% of its kinetic energy on Cs, 32% on Ga and 10% on Na; and the lowest mode of the waves that double the cell, at q = (0, 1/2, 1), is 30 cm⁻¹, with 66% of its kinetic energy on Cs and 29% on Ga. Under 40 cm⁻¹ the fit can be off by tens of cm⁻¹, and can hide a weak instability. A mode can be low because its atoms are heavy, so these shares needn't show which atom is held most loosely.", "At 300 K its phonons are strongly damped. Heat then also shifts their frequencies, which is left out, and can change the value by a third or more. The widths and the four-phonon share may be too high, and the conductivity too low, since the crystal has stiff bonds, with phonons up to 1876 cm⁻¹, and where such bonds swing, as in a molecular ion, this method can overstate four-phonon scattering. Hydrogen's zero-point motion is large, and its effect on the force constants is left out. In our test, r²SCAN gave LiH 1.5 times its measured conductivity, and NaH 3 times a pressed pellet's.", "A separate calculation of its harmonic spectrum, by frozen waves, found no imaginary mode at its own wavevectors."]}, "run_times": {"this_property": ["Drawing of randomly displaced supercells: 1 s on 4 vCPUs (AMD EPYC).", "r²SCAN single point, 110 runs: from 7 s (36 atoms, 2×2×2 k-mesh) to 88 s (60 atoms, 2×2×2 k-mesh) on 4 vCPUs, summing to 34 min.", "r²SCAN single point, 11 runs: from 5 s (48 atoms, 12 k-points) to 13 s (60 atoms, 2×2×2 k-mesh) on 16 vCPUs (AMD EPYC), summing to 85 s.", "r²SCAN single point (60 atoms, 18 k-points): 3 s on one H100 GPU.", "r²SCAN DFPT permittivity and Born charges with their ground state (12 atoms, 49 k-points, further k-points of its own for the field's response): 9 s on 4 vCPUs (AMD EPYC 9R45).", "phono3py and FourPhonon, phonon Boltzmann transport with three-phonon scattering and randomly sampled four-phonon processes, after a fit of force constants to given forces (12 atoms, 729 three-phonon q-points): 5.0 min on 16 vCPUs (AMD EPYC).", "Together these used 4.0 vCPU-hours and 3 s of an H100."]}}